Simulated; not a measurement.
{"formula": "Sc4Pt3Sn", "space_group": "R-3m", "property": "relaxed structure and formation energy", "method": {"name": "r²SCAN", "program": "our DFT code", "known_error": "On alloys and other crystals with few anions or none in our tests, it missed measured formation enthalpies by 0.05 eV per atom and volumes by 1.5% on average. Its competing phases and elements may have used any of our builds. Put on one zero, their energies agreed within 0.13 meV per atom in nine of ten, but about one magnetic run in fifty ended in another state."}, "notes": ["A learned potential took the relaxation's first steps, and DFT finished it. No distortion of lower symmetry was looked for, except any that an order of spins or orbitals brings, so the crystal may be unstable against one.", "The values with spin–orbit coupling rest on a further run, with no atom moved. All the others leave it out. In our tests on six compounds, our DFT code and VASP differed by 0.01 eV per atom on average in the coupling's effect on the formation energy.", "The hull is built from a list of measured and predicted phases of these elements, in the same method. Most of those were relaxed by a learned potential and then loosely by DFT, which in a few left the potential's cell as it was.", "In our tests the cohesive energies of 22 transition metals missed by 0.4 eV per atom on average, and a compound carries its elements' errors in proportion.", "The states at the Fermi level are averaged over about 0.1 eV.", "A label such as Sc1 counts that element's sites, in the structure's order.", "The formation energy is relative to hcp Sc (ferromagnetic in r²SCAN, unlike the real metal; the moments lower that metal by about 40 meV per Sc atom), fcc Pt and grey Sn.", "Our list of phases has no other structure of this formula, so none was compared.", "r²SCAN puts grey tin, the reference for Sn, about 0.1 eV per atom too far below white tin, the metal (against the real difference in Mehl et al., arXiv:2010.07168). So a metal's formation energy can be about 0.1 eV too high for each Sn atom, as our fit to measured intermetallics also finds, with a wide scatter. That changes its energy above the hull only where elemental Sn is a competing phase."], "values": {"formation_energy_eV_per_atom": -1.114, "energy_above_hull_meV_per_atom": 68, "cohesive_energy_eV_per_atom": 5.67, "band_gap_eV": 0.0, "states_at_fermi_level_per_eV_per_atom": 0.58, "unenhanced_sommerfeld_coefficient_mJ_per_K2_per_mol_of_atoms": 1.36, "density_g_per_cm3": 9.75, "volume_Å3_per_atom": 18.82, "magnetic_order": "none", "formation_energy_with_spin_orbit_eV_per_atom": -1.091, "band_gap_with_spin_orbit_eV": 0.0, "states_at_fermi_level_with_spin_orbit_per_eV_per_atom": 0.55, "dimensions_of_bonding": 3, "is_polar": false, "nearest_neighbours_Å": {"Sc–Pt": 2.73, "Sc–Sn": 2.96}, "neighbours": {"Sc1": "5 Pt (1 at 2.73, 3 at 2.79 and 1 at 2.86 Å), 3 Sn at 2.96 Å and 6 Sc (3 at 3.32 and 3 at 3.57 Å)", "Sc2": "7 Pt (3 at 2.86, 1 at 3.02 and 3 at 3.04 Å), 1 Sn at 3.04 Å and 6 Sc (3 at 3.21 and 3 at 3.32 Å)", "Pt1": "8 Sc (2 at 2.73 and 6 at 2.86 Å) [cube]", "Pt2": "8 Sc at 2.79 to 3.04 Å and 3 Sn at 3.22 Å", "Sn": "8 Sc (6 at 2.96 and 2 at 3.04 Å) and 6 Pt at 3.22 Å"}, "shortest_distances_of_other_pairs_Å": {"Pt–Pt": 3.49}, "lowest_mixture_of_other_formulas": [{"formula": "ScPt", "space_group": "Cmcm", "share_of_atoms": 0.5, "formation_energy_eV_per_atom": -1.32, "structure_is_from": "OQMD"}, {"formula": "Sc2PtSn", "space_group": "P2_1/m", "share_of_atoms": 0.5, "formation_energy_eV_per_atom": -1.045, "structure_is_from": "Alexandria"}], "energy_above_that_mixture_meV_per_atom": 68}, "structure": {"cell": {"a": 4.732, "c": 23.292}, "sites": [["Sc", "6c", 0, 0, 0.1172], ["Sc", "6c", 0, 0, 0.3695], ["Pt", "3a", 0, 0, 0], ["Pt", "6c", 0, 0, 0.2399], ["Sn", "3b", 0, 0, 0.5]], "relaxed_in": "r²SCAN", "before_relaxation": {"source": "a calculated one from the Alexandria database", "space_group": "R-3m", "cell": {"a": 4.752, "c": 23.383}, "sites": [["Sc", "6c", 0, 0, 0.1176], ["Sc", "6c", 0, 0, 0.3697], ["Pt", "3a", 0, 0, 0], ["Pt", "6c", 0, 0, 0.2407], ["Sn", "3b", 0, 0, 0.5]]}}, "notes_on_the_results": {"notes": ["The ScPt in the mixture lies 15 meV per atom below a measured form, which is in space group Pm-3m (COD 1523662).", "No lower state came from starting with parallel spins."]}, "run_times": {"relaxation_and_ground_state": ["The learned potential PET-MAD, first guess at the structure, which DFT may not use (8 atoms): 13 s on 4 vCPUs (AMD EPYC).", "Our DFT code, r²SCAN single point, 5 runs (8 atoms): from 9 s (64 k-points, spin-polarised) to 19 s (784 k-points) on 4 vCPUs (AMD EPYC), summing to 67 s.", "Our DFT code, r²SCAN relaxation (8 atoms, 256 k-points, 6 steps): 19 s on 4 vCPUs (AMD EPYC).", "Our DFT code, r²SCAN single point with band energies (8 atoms, 338 k-points, bands at 154 k-points): 8 s on 16 vCPUs (AMD EPYC).", "Our DFT code, r²SCAN single point with density of states (8 atoms, 108 k-points, 864-point k-mesh for the density of states): 12 s on 4 vCPUs (AMD EPYC).", "Our DFT code, r²SCAN+SOC single point with density of states (8 atoms, 108 k-points, 864-point k-mesh for the density of states): 18 s on 16 vCPUs (AMD EPYC).", "Together these used 14 vCPU-minutes."]}}